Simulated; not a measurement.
{"material": "amorphous SiO₂/largely crystalline HfO₂ with an oxide layer of 75% Al and 25% Ba", "family": "dipole layers between amorphous silica and largely crystalline hafnia", "design": {"dopant": "Ba", "codopant": "Al", "share": 75}, "added_cations_1e14_per_cm2": {"Al": 5.44, "Ba": 1.81}, "method": "Learned potentials made this structure. NEP89 quenched the two films, and PET-MAD relaxed them, and then, with every mass set to 25 u, melted the middle of the stack at 5000 K, held it at 3200 K for 4.5 ps, cooled it to 1400 K in 9 ps and then to 100 K, and relaxed it. r²SCAN at 500 eV (PAW, Γ point, dipole correction) then relaxed it for up to 12 steps, towards 0.12 eV/Å. Atoms tagged 0 stayed where the potentials put them, and those tagged 2 moved as one body. The undoped stacks' and crystalline oxides' values were calculated beforehand in the DFT code, with the same PAW files. A threshold shift is the vacuum step of a blank, which is the same stack with a layer of HfO₂, less this stack's.", "check_against_measurements": "This method missed its check: for six elements, differences between mean shifts were 0.32 V off, where 0.25 was allowed and predicting no change gives 0.44. That supports a large change's direction, and not its size. The other quantities are unchecked. Measured with Al alone, in other stacks: +40 mV for each 10¹⁴/cm² (Suarez-Segovia et al., IEEE Electron Device Letters), and +0.12 V for 0.56 nm of its oxide (Zheng et al., IEEE Transactions on Electron Devices, 2022). No measured shift was compared for Ba.", "limits": "There is no silicon channel, gate metal or fixed charge, and the layer was put at the interface by hand. The potentials have no explicit long-range electrostatics. PET-MAD's energies favour large dipoles more than r²SCAN's do, so it probably exaggerates differences between layers. The slab's free faces can set its gap. The melt's height is fixed by an assumed volume for each oxide, which the added thickness mostly repeats.", "note": "This is one small glass. Its step scatters from glass to glass by 0.6 to 1.2 V, depending on the layer, so only the mean of many is a prediction. A state's shares are as the DFT code divides it among the atoms, and another division would give other shares.", "zero_of_the_shifts": "The blank only adds HfO₂ to HfO₂, which should shift nothing, yet its vacuum step lies 0.26 ± 0.05 V from that of the stack with no layer, for an unknown cause. So the zero of these shifts is unsure by about that much, and those from the blank were mostly more negative than the measured ones.", "threshold_shift_of_all_cells_V": {"mean": -0.43, "standard_error": 0.08, "cells": 127, "mean_from_the_stack_with_no_layer": -0.165}, "r2SCAN": {"vacuum_step_hafnia_less_silica_eV": -2.009, "slab_gap_eV": 4.158, "highest_filled_state_shares": {"O": 0.95, "Si": 0.0, "Hf": 0.02, "Al": 0.01, "Ba": 0.01}, "lowest_empty_state_shares": {"O": 0.39, "Si": 0.0, "Hf": 0.61, "Al": 0.0, "Ba": 0.0}, "threshold_shift_V": 0.64, "largest_force_left_eV_per_angstrom": 0.106, "dopants": {"Al": {"effective_coordination_number": 4.02, "oxygen_bond_angstrom": 1.789, "share_of_its_oxygens_on_Si": 0.45, "share_of_its_oxygens_on_Hf": 0.55}, "Ba": {"effective_coordination_number": 5.29, "oxygen_bond_angstrom": 2.753, "share_of_its_oxygens_on_Si": 0.33, "share_of_its_oxygens_on_Hf": 0.75}}, "Si_O_Si_bridges": 42, "oxygens_on_one_Si": 12, "O_O_bonds": 0}, "structure_from_the_learned_potentials": {"cell_angstrom": [10.5, 10.5, 29.0], "elements": "O O Si O O O O Si Si O O Si O O O Si O O Si Si Si O O Si O O O Si O O Si Si O O O O O Si Si O O O Si Si O O Si O O Si O O O O O O O O O Si O Si Si O O O O Si Si O O Si Hf O O O Hf Hf O O O Hf O Hf O Hf Hf O O Hf Hf O O O O Hf O O O O Hf Hf O Hf Hf O O O O O O O O O Hf Hf Hf Hf O O O O O Hf O O Hf O O O O Hf O O O Hf Hf O O O Hf O O O O O Al O O Ba Al Al O O Al Ba O Al O O Al O O", "tags": "1000101110101100011011011111001100111011010100010001010111100101000010001122121211112122222221222112121221121122111212221221111111121222112212211111111111111111111", "positions_angstrom": [[10.202, 2.604, 10.985], [0.514, 7.755, 8.26], [7.578, 5.099, 6.299], [5.448, 2.96, 7.653], [0.082, 10.475, 11.189], [6.96, 9.418, 6.082], [8.228, 7.085, 11.749], [7.692, 3.172, 11.532], [2.634, 0.543, 9.634], [1.35, 4.02, 5.714], [1.375, 9.519, 13.412], [0.034, 3.964, 6.699], [1.346, 1.472, 9.5], [4.22, 1.959, 12.209], [3.249, 5.728, 5.945], [6.077, 6.374, 8.552], [7.47, 6.648, 5.725], [9.528, 6.337, 9.612], [10.412, 1.242, 10.196], [3.808, 7.034, 6.709], [4.666, 3.401, 11.651], [3.743, 4.39, 12.516], [5.039, 7.69, 5.88], [7.933, 8.665, 12.055], [0.417, 5.34, 12.183], [7.8, 9.585, 10.683], [7.513, 1.781, 10.654], [3.818, 5.783, 13.316], [6.71, 7.757, 7.986], [0.316, 5.029, 7.89], [6.9, 0.34, 10.094], [5.042, 2.829, 15.974], [4.504, 6.445, 8.083], [2.979, 3.756, 7.786], [8.631, 3.194, 12.872], [2.965, 0.002, 11.132], [8.276, 4.454, 10.731], [4.164, 3.02, 8.61], [8.2, 6.053, 10.486], [9.303, 9.071, 12.909], [4.05, 3.232, 5.462], [1.718, 6.056, 10.007], [5.555, 2.891, 6.047], [0.304, 9.286, 12.248], [9.461, 0.794, 8.893], [3.743, 1.508, 9.018], [9.966, 0.881, 7.363], [5.523, 0.095, 10.952], [0.534, 10.145, 7.051], [2.902, 4.169, 6.194], [2.411, 9.718, 8.79], [6.595, 6.282, 10.063], [6.595, 4.036, 5.534], [4.036, 8.19, 14.972], [0.008, 2.388, 7.087], [6.682, 8.838, 13.027], [4.243, 10.087, 13.454], [2.789, 6.723, 12.453], [0.697, 7.908, 11.502], [0.559, 6.25, 8.901], [9.084, 4.483, 6.133], [4.295, 0.371, 11.975], [1.488, 8.949, 7.704], [4.463, 3.705, 10.058], [8.576, 0.774, 6.553], [6.12, 1.372, 5.871], [6.996, 5.216, 7.834], [7.029, 0.372, 6.808], [1.404, 6.454, 11.581], [2.605, 8.134, 6.818], [6.599, 0.377, 8.432], [6.583, 7.89, 6.361], [1.463, 1.996, 18.046], [6.211, 3.602, 12.013], [6.363, 5.584, 23.53], [1.444, 0.336, 21.724], [3.953, 3.856, 19.299], [2.555, 9.083, 22.006], [7.766, 3.807, 17.956], [9.221, 3.835, 21.526], [6.523, 9.052, 15.817], [1.802, 3.799, 15.365], [3.497, 2.632, 15.554], [9.173, 3.876, 19.454], [3.921, 2.086, 23.494], [1.593, 9.174, 17.985], [10.469, 0.333, 23.111], [3.974, 0.337, 21.53], [9.17, 2.086, 23.485], [2.558, 2.086, 22.015], [7.805, 5.584, 22.002], [9.168, 5.589, 23.481], [6.365, 9.079, 23.53], [2.709, 2.111, 19.871], [1.112, 2.084, 23.538], [5.22, 0.331, 23.115], [3.972, 3.833, 21.531], [0.328, 0.224, 17.855], [5.813, 7.721, 18.494], [6.691, 3.832, 21.723], [4.139, 7.097, 19.398], [5.218, 7.331, 23.108], [8.292, 7.427, 17.713], [5.219, 3.832, 23.116], [7.807, 2.083, 22.008], [3.028, 6.876, 17.631], [2.794, 5.599, 19.903], [1.442, 3.834, 21.725], [8.055, 5.704, 19.804], [5.317, 5.387, 19.232], [9.219, 7.333, 21.519], [6.691, 0.333, 21.721], [0.59, 2.592, 16.41], [2.356, 3.974, 17.947], [6.616, 1.954, 18.274], [10.466, 3.834, 23.114], [7.001, 9.186, 17.706], [2.555, 5.586, 22.008], [1.111, 5.587, 23.532], [9.223, 0.338, 21.523], [5.386, 6.106, 16.412], [3.969, 7.332, 21.524], [6.364, 2.08, 23.534], [4.038, 0.478, 19.469], [7.997, 2.022, 19.902], [3.143, 5.578, 14.827], [9.431, 0.29, 19.378], [5.213, 2.19, 19.704], [5.057, 3.404, 17.542], [2.856, 0.471, 17.876], [3.099, 9.004, 19.658], [10.466, 7.334, 23.106], [8.115, 9.099, 19.765], [1.438, 7.334, 21.714], [3.921, 9.082, 23.481], [7.805, 9.083, 22.0], [6.891, 5.846, 17.845], [0.02, 5.307, 19.073], [6.689, 7.333, 21.713], [1.113, 9.081, 23.53], [9.549, 7.383, 19.372], [9.17, 9.085, 23.476], [3.92, 5.587, 23.486], [10.443, 2.266, 19.328], [5.837, 3.76, 14.923], [6.134, 1.634, 16.261], [3.807, 6.772, 16.035], [5.346, 6.244, 13.62], [0.892, 5.374, 16.238], [8.626, 2.846, 15.403], [1.421, 5.687, 17.935], [5.568, 8.965, 14.336], [7.765, 5.573, 15.767], [0.551, 7.398, 17.93], [2.7, 9.302, 14.492], [9.814, 7.219, 15.37], [0.72, 3.322, 13.841], [6.206, 5.45, 14.961], [8.127, 0.465, 17.792], [1.838, 9.074, 16.014], [10.344, 3.666, 12.373], [0.161, 9.101, 19.696], [5.687, 0.0, 18.514]]}, "structure_after_r2SCAN": {"cell_angstrom": [10.5, 10.5, 29.0], "elements": "O O Si O O O O Si Si O O Si O O O Si O O Si Si Si O O Si O O O Si O O Si Si O O O O O Si Si O O O Si Si O O Si O O Si O O O O O O O O O Si O Si Si O O O O Si Si O O Si Hf O O O Hf Hf O O O Hf O Hf O Hf Hf O O Hf Hf O O O O Hf O O O O Hf Hf O Hf Hf O O O O O O O O O Hf Hf Hf Hf O O O O O Hf O O Hf O O O O Hf O O O Hf Hf O O O Hf O O O O O Al O O Ba Al Al O O Al Ba O Al O O Al O O", "tags": "1000101110101100011011011111001100111011010100010001010111100101000010001122121211112122222221222112121221121122111212221221111111121222112212211111111111111111111", "positions_angstrom": [[10.17, 2.778, 10.792], [0.514, 7.755, 8.26], [7.578, 5.099, 6.299], [5.448, 2.96, 7.653], [-0.038, 10.657, 11.239], [6.96, 9.418, 6.082], [8.214, 7.113, 11.734], [7.609, 3.226, 11.457], [2.612, 0.56, 9.608], [1.35, 4.02, 5.714], [1.282, 9.655, 13.332], [0.034, 3.964, 6.699], [1.333, 1.486, 9.462], [4.201, 2.01, 12.19], [3.249, 5.728, 5.945], [6.077, 6.374, 8.552], [7.47, 6.648, 5.725], [9.512, 6.356, 9.59], [10.387, 1.344, 10.151], [3.808, 7.034, 6.709], [4.618, 3.454, 11.616], [3.61, 4.469, 12.342], [5.039, 7.69, 5.88], [7.86, 8.689, 12.008], [0.239, 5.493, 12.174], [7.754, 9.61, 10.647], [7.433, 1.82, 10.62], [3.654, 5.831, 13.184], [6.71, 7.757, 7.986], [0.316, 5.029, 7.89], [6.848, 0.363, 10.08], [4.784, 2.831, 15.743], [4.504, 6.445, 8.083], [2.979, 3.756, 7.786], [8.589, 3.228, 12.759], [2.899, 0.062, 11.121], [8.203, 4.493, 10.65], [4.164, 3.02, 8.61], [8.178, 6.095, 10.457], [9.201, 9.148, 12.883], [4.05, 3.232, 5.462], [1.674, 6.086, 10.04], [5.555, 2.891, 6.047], [0.192, 9.407, 12.206], [9.461, 0.794, 8.893], [3.743, 1.508, 9.018], [9.966, 0.881, 7.363], [5.467, 0.12, 10.927], [0.534, 10.145, 7.051], [2.902, 4.169, 6.194], [2.411, 9.718, 8.79], [6.57, 6.332, 10.067], [6.595, 4.036, 5.534], [3.864, 8.204, 14.85], [0.008, 2.388, 7.087], [6.579, 8.824, 12.935], [4.159, 10.123, 13.398], [2.63, 6.838, 12.419], [0.582, 8.046, 11.415], [0.559, 6.25, 8.901], [9.084, 4.483, 6.133], [4.239, 0.423, 11.937], [1.488, 8.949, 7.704], [4.485, 3.73, 10.02], [8.576, 0.774, 6.553], [6.12, 1.372, 5.871], [6.996, 5.216, 7.834], [7.029, 0.372, 6.808], [1.254, 6.578, 11.555], [2.605, 8.134, 6.818], [6.599, 0.377, 8.432], [6.583, 7.89, 6.361], [1.16, 2.014, 17.806], [6.157, 3.684, 11.994], [6.032, 5.617, 23.274], [1.112, 0.369, 21.468], [3.658, 3.882, 19.045], [2.224, 9.116, 21.75], [7.484, 3.814, 17.722], [8.889, 3.867, 21.27], [6.334, 9.057, 15.656], [1.605, 3.831, 15.181], [3.244, 2.601, 15.342], [8.878, 3.899, 19.207], [3.589, 2.119, 23.239], [1.314, 9.208, 17.79], [10.137, 0.365, 22.856], [3.642, 0.37, 21.274], [8.838, 2.118, 23.23], [2.226, 2.118, 21.759], [7.473, 5.616, 21.747], [8.836, 5.621, 23.226], [6.033, 9.112, 23.275], [2.392, 2.143, 19.621], [0.78, 2.117, 23.282], [4.888, 0.363, 22.859], [3.64, 3.866, 21.275], [0.04, 0.255, 17.618], [5.528, 7.741, 18.28], [6.359, 3.864, 21.468], [3.86, 7.109, 19.166], [4.887, 7.364, 22.853], [8.036, 7.451, 17.5], [4.887, 3.865, 22.86], [7.475, 2.116, 21.752], [2.775, 6.86, 17.42], [2.476, 5.62, 19.651], [1.11, 3.867, 21.469], [7.761, 5.723, 19.566], [5.018, 5.404, 19.003], [8.887, 7.365, 21.263], [6.36, 0.365, 21.465], [0.311, 2.641, 16.176], [2.08, 3.996, 17.684], [6.313, 1.978, 18.049], [10.135, 3.866, 22.858], [6.736, 9.204, 17.544], [2.223, 5.618, 21.753], [0.779, 5.619, 23.276], [8.891, 0.37, 21.268], [5.154, 6.093, 16.222], [3.638, 7.364, 21.269], [6.032, 2.113, 23.279], [3.739, 0.512, 19.22], [7.688, 2.054, 19.662], [2.972, 5.568, 14.675], [9.137, 0.334, 19.138], [4.903, 2.219, 19.477], [4.782, 3.409, 17.31], [2.571, 0.511, 17.629], [2.796, 9.035, 19.416], [10.134, 7.366, 22.85], [7.805, 9.138, 19.532], [1.106, 7.367, 21.458], [3.59, 9.114, 23.225], [7.473, 9.115, 21.745], [6.644, 5.855, 17.621], [-0.275, 5.322, 18.818], [6.357, 7.366, 21.457], [0.781, 9.113, 23.275], [9.278, 7.394, 19.135], [8.839, 9.117, 23.22], [3.588, 5.619, 23.23], [10.138, 2.295, 19.087], [5.566, 3.779, 14.704], [5.871, 1.638, 16.03], [3.589, 6.779, 15.862], [5.176, 6.312, 13.466], [0.656, 5.424, 16.001], [8.366, 2.683, 15.21], [1.156, 5.716, 17.704], [5.404, 8.935, 14.187], [7.539, 5.56, 15.59], [0.304, 7.416, 17.734], [2.576, 9.362, 14.402], [9.56, 7.202, 15.144], [0.715, 3.309, 13.582], [6.0, 5.446, 14.776], [7.85, 0.503, 17.56], [1.647, 9.056, 15.86], [10.26, 3.765, 12.224], [-0.154, 9.137, 19.466], [5.398, 0.03, 18.299]]}, "run_times": ["melt and quench of 2 cells with the learned potential PET-MAD, 64 runs (163 atoms): 2,420 to 5,878 s each on 4 vCPUs (AMD EPYC, Intel Xeon).", "r²SCAN relaxation, 127 runs (163 atoms): 106 to 1,000 s each on 16 vCPUs (AMD EPYC, Intel Xeon).", "HSE06 single point, 4 runs (163 atoms): 404 to 1,352 s each on 16 vCPUs (AMD EPYC, Intel Xeon)."]}